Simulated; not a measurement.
{"formula": "Cu2ZnSnS4", "space_group": "Pmn2_1", "property": "orbital make-up of the electronic states", "method": {"name": "r²SCAN, with Löwdin's projections of the states", "program": "our DFT code", "known_error": "In our tests on 61 crystals, our DFT code and VASP agreed within 0.05 eV on a centre and 1 point on a share nine times in ten, but another choice of orbitals often changes a share by 10 to 60% of itself, and typically moves a centre by 0.1 eV, or by 0.3 for an early metal's d and 0.7 for a metal's p."}, "notes": ["Our DFT code projects the states on free atoms' orbitals, made orthogonal by Löwdin's method, and our own script averages over energy, so counts and shares are approximate.", "A shell's centre is the mean energy of the middle 80% of its filled states, over all its element's atoms, and its marks are the means around their 10% and 90% points. Its count includes its share of the bonds, so a formally empty shell has one too.", "In our tests against measurement (in arXiv:1505.05245 and arXiv:2007.11150), r²SCAN put the d states of Zn and Cd 1.6 to 3.2 eV too high.", "Energies are from the valence-band top, and states are counted down to −12 eV, or −17 for Zn 3d, Sn 5s, Sn 5p and S 3p. A shell may have gaps between its marks, so its centre is a mean and needn't be a level. Weight in a distant band can pull a mark far out, and the centre too.", "The shares of the highest filled and the lowest empty state are means over any states that are degenerate with them. Those within 0.3 eV can differ, since a flatter band nearby can outweigh that state.", "The rest of the states lies in shells that aren't named, such as most elements' outer s, or in no orbital, as between the atoms. At the lowest empty state it is so large that the named shells are a poor description. Most metals' empty p shells aren't projected on, so their neighbours' counts and shares take in part of that weight.", "These states are calculated without spin–orbit coupling, which would split Sn 5p.", "The remaining notes are on the crystal's structure and ground state.", "A real form can lie above another if it is made at high pressure or temperature. DFT can also misrank two forms, as r²SCAN puts rutile above anatase, and hcp Co above bcc.", "r²SCAN puts Cu's and Ag's filled d levels too high, so such a compound's gap is typically 0.6 to 1.1 eV too narrow, and can close."], "caution": "The crystal's structure or ground state is in some doubt; see the notes after the results.", "values": {"filled_shells": {"Cu 3d": {"electrons_per_atom": 9.8, "centre_eV": -1.88, "lower_mark_eV": -4.0, "upper_mark_eV": -0.8}, "Zn 3d": {"electrons_per_atom": 10.0, "centre_eV": -7.43, "lower_mark_eV": -7.6, "upper_mark_eV": -6.6}, "Sn 5s": {"electrons_per_atom": 1.2, "centre_eV": -9.29, "lower_mark_eV": -14.8, "upper_mark_eV": -4.6}, "Sn 5p": {"electrons_per_atom": 2.0, "centre_eV": null, "lower_mark_eV": null, "upper_mark_eV": -2.2}, "S 3p": {"electrons_per_atom": 4.9, "centre_eV": -4.21, "lower_mark_eV": -6.7, "upper_mark_eV": -1.2}}, "shares_within_0.3_eV_of_the_valence_band_top_percent": {"Cu 3d": 50, "S 3p": 45, "Zn 3d": 1, "Sn 5p": 1, "the rest": 3}, "shares_within_0.3_eV_of_the_conduction_band_bottom_percent": {"S 3p": 36, "Sn 5s": 23, "Cu 3d": 7, "Sn 5p": 1, "the rest": 34}, "shares_of_the_highest_filled_state_percent": {"S 3p": 50, "Cu 3d": 48, "Zn 3d": 1, "the rest": 1}, "shares_of_the_lowest_empty_state_percent": {"S 3p": 27, "Sn 5s": 24, "Cu 3d": 4, "the rest": 45}}, "structure": {"cell": {"a": 7.606, "b": 6.615, "c": 6.305}, "sites": [["Cu", "4b", 0.2508, 0.1682, 0], ["Zn", "2a", 0, 0.3341, 0.4952], ["Sn", "2a", 0, 0.6639, 0.9957], ["S", "2a", 0, 0.3177, 0.8669], ["S", "2a", 0, 0.6711, 0.383], ["S", "4b", 0.2432, 0.1554, 0.3626]], "relaxed_in": "r²SCAN", "starting_structure": "a calculated one from the Materials Project"}, "ground_state": {"method": "r²SCAN", "program": "our DFT code", "energy_above_hull_meV_per_atom": 10, "magnetic_order": "none"}, "notes_on_the_results": {"notes": ["Part of Sn 5p lies far down, among the s bands, which pull its lower mark down to −14.1 eV, and can pull its centre too, which comes out at −6.86 eV, so neither is given as a value.", "The remaining notes are on the crystal's structure and ground state.", "Another structure of this formula, a measured one (COD 4328658) in space group I-4, lies 8 meV per atom below the crystal."]}, "run_times": {"this_property": ["Our DFT code, r²SCAN single point with density of states (16 atoms, 100 k-points, 648-point k-mesh for the density of states): 54 s on 16 vCPUs (AMD EPYC)."]}}